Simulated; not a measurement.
{"formula": "Ta2Fe3Ge", "space_group": "P6_3/mmc", "property": "electric field gradients and quadrupole couplings", "method": {"name": "r²SCAN", "program": "dft", "known_error": "In our tests on 74 crystals, none a known magnet or with a U, 83 quadrupole couplings lay typically 10% from the measured ones, but small ones can be far off, and in four salts with nearly degenerate d orbitals Fe's Mössbauer splittings were mostly 1.6 to 3 times too large."}, "notes": ["The gradients are for atoms at rest. Vzz is the tensor's principal value of largest size. A coupling is the size of eQVzz/h, for the isotope's tabulated quadrupole moment Q (Stone, IAEA, INDC(NDS)-0833, 2021).", "Spin–orbit coupling is left out, which can move the gradients at and beside Ta. In our tests it moved some heavy elements' by next to nothing, and Bi's in Bi₂Se₃ by over half.", "The gradients are those of the magnetic state, whose order, uneven filling of the orbitals or slight distortion can give a site a gradient or an asymmetry that the structure's symmetry forbids. Where it makes a site's atoms differ, the largest is given. An NQR line leaves out the hyperfine field of that order, which would split it.", "The remaining notes are on the crystal's structure and ground state.", "r²SCAN can give a metal moments that are too large, or that the real one lacks, and can choose the wrong order."], "caution": "Some of these results are doubtful; see the notes after them.", "structure": {"cell": {"a": 4.84, "c": 8.063}, "sites": [["Ta", "4f", "1/3", "2/3", 0.0649], ["Fe", "6h", 0.828, 0.656, 0.25], ["Ge", "2a", 0, 0, 0]], "relaxed_in": "r²SCAN", "starting_structure": "a calculated one, made by putting other elements into a structure from the Materials Project or the Crystallography Open Database and relaxing it with the learned potential PET-OMat"}, "values": {"sites": {"Ta": {"Vzz_1e21_V_per_m2": -12.7, "asymmetry": 0.0, "isotope": "181Ta", "quadrupole_coupling_size_MHz": 971, "highest_NQR_line_MHz": 208}, "Fe": {"Vzz_1e21_V_per_m2": 3.3, "asymmetry": 0.75}, "Ge": {"Vzz_1e21_V_per_m2": -4.01, "asymmetry": 0.0, "Vzz_axis": "along c", "isotope": "73Ge", "quadrupole_coupling_size_MHz": 19.0, "highest_NQR_line_MHz": 3.16}}}, "ground_state": {"method": "r²SCAN", "program": "dft", "energy_above_hull_meV_per_atom": 0, "magnetic_order": "antiferromagnetic"}, "notes_on_the_results": {"notes": ["By Löwdin's projections, Ge's p orbital along the axis of Vzz holds 1.17 electrons, and the two across it 1.10 each on average. These counts move charge from anions to cations, so they compare only between sites with like neighbours, and to about 0.03 electron. In our tests an imbalance of under 0.2 electron followed the gradient poorly.", "At Ta and Fe, a coarser mesh of k-points may change the gradient by up to a quarter, or by 0.04 × 10²¹ V/m² where it is small."]}, "run_times": {"this_property": ["r²SCAN single point with electric field gradients, 2 runs (12 atoms, spin-polarised): 34 s (600 k-points) and 58 s (1,352 k-points) on 16 vCPUs (AMD EPYC).", "r²SCAN single point (12 atoms, 600 k-points, spin-polarised): 36 s on 16 vCPUs (AMD EPYC).", "Together these used 34 vCPU-minutes."]}}